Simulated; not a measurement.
{"formula": "Y3In3ZrSe8", "space_group": "R-3m", "property": "refractive index and optical absorption", "method": {"name": "r²SCAN+rVV10 by independent particles, moved to HSE06's gap, without excitons, local fields, phonons or spin–orbit coupling", "program": "dft", "known_error": "In our tests on 54 crystals with direct gaps over 1.2 eV, it missed the refractive index measured below the gap by 3% on average, while Abbe numbers were about a quarter too high, and absorption near the edge was often only half the measured."}, "notes": ["Coordinates of k are in the reciprocal axes of the conventional cell."], "caution": "Some of these results are doubtful; see the notes after them.", "values": {"refractive_index_at_long_wavelengths": 2.96, "electronic_permittivity": 8.74, "refractive_index_at_589_nm": 3.46, "refractive_index_at_589_nm_by_polarisation": {"across c": 3.27, "along c": 3.83}, "birefringence_at_long_wavelengths": 0.278, "birefringence_at_589_nm": 0.555, "abbe_number": null, "onset_of_direct_absorption_at_1_per_μm_eV": 1.53, "onset_above_band_gap_eV": 1.03, "onset_of_direct_absorption_at_10_per_μm_eV": 2.05, "direct_absorption_at_589_nm_per_μm": 11, "efficiency_of_an_ideal_solar_cell_0.5_μm_thick_by_direct_absorption_percent": 7.2}, "structure": {"cell": {"a": 8.073, "c": 22.926}, "sites": [["Y", "9d", 0.5, 0, 0.5], ["In", "9e", 0.5, 0, 0], ["Zr", "3b", 0, 0, 0.5], ["Se", "6c", 0, 0, 0.2372], ["Se", "18h", 0.1591, 0.8409, 0.5689]], "relaxed_in": "r²SCAN+rVV10", "starting_structure": "a calculated one from the Alexandria database"}, "ground_state": {"method": "r²SCAN+rVV10", "program": "dft", "energy_above_hull_meV_per_atom": 34, "magnetic_order": "none"}, "notes_on_the_results": {"notes": ["Every transition is moved up by 0.30 eV, which makes the least direct gap 0.51 eV, as in HSE06. That is also its band gap.", "The transition across r²SCAN+rVV10's least direct gap, at the zone-boundary point k = (0, 0, 1.5), is weak: its Kane energy 2|p|²/m is 0.03 eV, as a mean over polarisations (0.00 across c and 0.10 along c). The first transition at that point whose mean Kane energy is 1 eV or more lies 1.09 eV higher.", "Direct absorption that is under 1 per μm, but can still matter in a thick piece, begins at the least direct gap of 0.51 eV.", "Some polarisation reaches 1 per μm at 1.47 eV, and at 1.58 eV all of them do, a spread of 0.11 eV. By axis, it is first reached at 1.47 eV across c and 1.58 eV along c.", "Up to 8 eV, the mean ε₂, smoothed by 0.1 eV, has a peak of 12 at 5.0 eV.", "Light of 589 nm lies above the direct gap, so the index there is the real part of a complex one, which we haven't tested and which can change fast with the wavelength. The mean index doesn't rise from 656 nm to 486, where it is 3.45 and 3.33, so it has no Abbe number.", "Sunlight (AM1.5G) offers 66.5 mA/cm² above the band gap of 0.51 eV, of which a film 500 nm thick on a mirror, with no reflection at its front, absorbs 33.7. With only the radiative loss of a perfect absorber with that gap, a film's efficiency would be 7.2%. That is as uncertain as the absorption near the edge.", "The shift exceeds the gap that it corrects, so the strength of the absorption near the edge is uncertain.", "The onsets share the error of HSE06's gap. In our tests on 27 semiconductors to which it gave under 1 eV, HSE06 missed the measured gap by 0.2 eV on average.", "The remaining notes are on the crystal's structure and ground state.", "In r²SCAN+rVV10, a gap as narrow as this crystal's is often half the real one, or less."]}, "run_times": {"this_property": ["HSE06 single point with band energies, 2 runs (15 atoms, 50 k-points): 54 s (bands at 1 k-point) and 77 s (bands at 3 k-points) on 16 vCPUs (AMD EPYC).", "r²SCAN+rVV10 single point with independent-particle optics, 2 runs (15 atoms, 108 k-points): 56 s (1 k-point for the optics, 40 empty bands) and 28 min (97 empty bands, k·p interpolation between the k-points) on 4 vCPUs (AMD EPYC).", "Together these used 2.5 vCPU-hours."]}}